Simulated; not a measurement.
{"reaction": "Si3H8 → SiH2(SiH3) + SiH3", "what": "Loss of SiH3 from trisilane as a radical, in the gas", "ligands": {"SiH3": "silyl"}, "about": "Each species is calculated as one uncharged molecule in vacuum, in its lowest form found, whatever its form in a real solid, liquid or vapour. Molecules are chosen to fill series, and some have never been made.", "series": ["Loss of X from SiH2X2 as a radical, in the gas", "Loss of SiH3 from Si(SiH3)ₙH₄₋ₙ as a radical, in the gas"], "method": {"program": "The DFT code, in Gaussian basis sets, with all electrons and scalar relativity (X2C).", "structures": "Shapes, conformers and spins were searched with the learned potential OrbMol-v2. The lowest few of each spin were then relaxed in PBE0-D3(BJ), which also gave the harmonic vibrations. That used x2c-TZVPPall on C and H, and the energies' basis on other atoms.", "energies": "Single points on those structures, each with a search for lower electronic states, in x2c-TZVPPall (quadruple zeta from K on) with added diffuse functions, and with no counterpoise correction. Open shells are unrestricted, and so is a singlet where that lowers it. Each species has the spin that is lowest in ωB97M-V, which is the main method. ωB97M(2) is a double hybrid.", "CCSD(T)": "On restricted Hartree–Fock orbitals, in x2c-TZVPPall, plus MP2's change on going to x2c-QZVPPall with added diffuse functions. Hf to Hg instead have cc-pwCVTZ-PP and cc-pwCVQZ-PP, with core potentials. The valence is correlated, with any shells just under it, and the rest is frozen. It isn't extrapolated to a complete basis.", "thermal_terms": "An ideal gas at 1 bar, of rigid rotors with PBE0-D3(BJ)'s unscaled harmonic vibrations. The entropy of modes under about 100 cm⁻¹ is damped by Grimme's formula. Only one conformer counts, so entropies and free energies of floppy molecules are rough. All the methods share these terms, and the spin–orbit shift.", "charges_and_bond_orders": "Intrinsic charges and spin populations come from the DFT code's own form of intrinsic atomic orbitals, and bond orders are Wiberg–Mayer indices in similar orbitals.", "spin_orbit_coupling": "Only degenerate radicals' first-order lowering is counted, from their PBE0 orbitals, or for a free atom from the DFT code's built-in PBE atom."}, "check_against_measurements": "On 36 measured main-group bond enthalpies (nearly all to H, halogens or alkyls, and none of them to Ga or In), ωB97M-V is off by a mean of 10 kJ/mol (3.1%), and passes the marks that were set beforehand. Its changes between like molecules are 18% off, and 40 of the 40 clear ones have the right sign. The other methods' mean errors are PBE0-D3(BJ) 4.7% on 39, r²SCAN-D4 5.4% on 39, ωB97M(2) 3.3%, CCSD(T) 3.3% on 38. Cases that the two ωB97M functionals were probably fitted to don't count for those.", "check_of_the_search": "Of 139 random reactions that were searched again, with 2.5 times the effort and other random starts, 0 of 263 species and 2 of 32 saddles came out over 4 kJ/mol lower. The largest fall in a barrier was 41 kJ/mol (13%). The reaction enthalpies moved by a mean of 0.1 kJ/mol (0.04%). That leaves out 1 whose repeat hadn't ended.", "products_less_reactants": {"enthalpy_at_298_K_kJ_per_mol": {"ωB97M-V": 316.8, "PBE0-D3(BJ)": 305.3, "r²SCAN-D4": 290.9, "ωB97M(2)": 315.4, "CCSD(T)": 311.1}, "agreement": "The 5 values agree on its sign. They span 26 kJ/mol, or 8% of ωB97M-V's.", "its_parts_kJ_per_mol": {"ωB97M-V electronic energy": 327.7, "spin–orbit shift": 0.0, "PBE0-D3(BJ) zero-point energy": -14.5, "heating to 298 K": 3.6}, "PBE0-D3(BJ)_entropy_at_298_K_J_per_mol_K": 166, "ωB97M-V_Gibbs_energy_at_1_bar_kJ_per_mol": {"298 K": 267, "500 K": 232, "700 K": 198}, "D3(BJ)_dispersion's_part_of_PBE0's_value_kJ_per_mol": 7.6}, "the_broken_bond_in_PBE0-D3(BJ)": {"ligand": "SiH3", "distances_Å": {"Si–Si": 2.338}, "bond_order": 1.0, "relaxed_force_constant_N_per_m": 167, "ligand's_intrinsic_charge_e": 0.01, "electronic_energy_to_part_the_unrelaxed_fragments_kJ_per_mol": 319, "their_relaxation_afterwards_kJ_per_mol": {"the rest": -2, "the ligand": -1}}, "ceilings_on_the_rate": {"method": "A rough ceiling, as no path was searched: the equilibrium constant, times the rate at which the two products would rejoin if every collision of hard spheres 5 Å across did so, and at most kT/h. A barrier to rejoining, a change of spin or the need to line up makes the real rate lower, perhaps by powers of ten. It's the forward rate alone, in the high-pressure limit, so a small molecule at a reactor's pressure can be far slower, and a surface far faster. The rates aren't checked against measurements, and an error of 10 kJ/mol changes one 8-fold at 300 °C. The methods share their entropies, whose error can be tenfold too, and isn't in the spread.", "200 °C": {"log10_of_the_rate_per_s": {"ωB97M-V": -16.3, "PBE0-D3(BJ)": -15.0, "r²SCAN-D4": -13.4, "ωB97M(2)": -16.1, "CCSD(T)": -15.6}, "spread_across_methods_in_powers_of_ten": 2.9, "in_ωB97M-V": {"set_by": "the products' parting", "ΔH_kJ_per_mol": 316, "log10_of_the_prefactor_of_exp(−ΔH/RT)_per_s": 18.6}}, "300 °C": {"log10_of_the_rate_per_s": {"ωB97M-V": -10.2, "PBE0-D3(BJ)": -9.1, "r²SCAN-D4": -7.8, "ωB97M(2)": -10.0, "CCSD(T)": -9.6}, "spread_across_methods_in_powers_of_ten": 2.4, "in_ωB97M-V": {"set_by": "the products' parting", "ΔH_kJ_per_mol": 315, "log10_of_the_prefactor_of_exp(−ΔH/RT)_per_s": 18.5}}, "400 °C": {"log10_of_the_rate_per_s": {"ωB97M-V": -5.9, "PBE0-D3(BJ)": -5.0, "r²SCAN-D4": -3.9, "ωB97M(2)": -5.8, "CCSD(T)": -5.4}, "spread_across_methods_in_powers_of_ten": 2.0, "in_ωB97M-V": {"set_by": "the products' parting", "ΔH_kJ_per_mol": 314, "log10_of_the_prefactor_of_exp(−ΔH/RT)_per_s": 18.4}}}, "species": [{"species": "Si3H8", "name": "trisilane", "formula": "H8Si3", "spin": "singlet", "starts_relaxed": {"by the learned potential": 16, "by DFT, until clearly higher": 1}, "in_PBE0-D3(BJ)": {"bonds_to_the_centre": [{"ligand": "H", "count": 2, "distances_Å": {"Si–H": 1.489}, "bond_order": 0.97, "relaxed_force_constant_N_per_m": 275, "ligand's_intrinsic_charge_e": -0.09}, {"ligand": "SiH3", "count": 2, "distances_Å": {"Si–Si": 2.338}, "bond_order": 1.0, "relaxed_force_constant_N_per_m": 167, "ligand's_intrinsic_charge_e": 0.01}], "angles_degrees": {"H–Si–H": [108], "H–Si–Si": [110], "Si–Si–Si": [110]}, "centre's_charge_e": {"intrinsic": 0.15}, "dipole_moment_D": 0.09, "highest_filled_level_eV": -8.02, "orbital_gap_eV": 7.62, "zero_point_energy_kJ_per_mol": 173.0, "entropy_at_298_K_J_per_mol_K": 343, "strongest_harmonic_infrared_bands_[cm⁻¹,km/mol]": [[705, 263], [865, 288], [878, 174], [941, 164], [2220, 412]], "atoms_Å": "Si 0.000 0.000 0.000; H -1.119 0.179 0.966; H 0.279 -1.458 -0.119; Si 1.903 1.103 0.793; H 1.623 2.557 0.923; H 2.318 0.576 2.120; H 3.026 0.922 -0.165; Si -0.622 0.854 -2.085; H -1.834 0.170 -2.609; H 0.488 0.667 -3.057; H -0.907 2.308 -1.968"}}, {"species": "SiH2(SiH3)", "name": "dihydrido(silyl)silicon", "formula": "H5Si2", "spin": "doublet", "⟨S²⟩_in_ωB97M-V": 0.752, "starts_relaxed": {"by the learned potential": 24, "by DFT, until clearly higher": 3}, "in_PBE0-D3(BJ)": {"bonds_to_the_centre": [{"ligand": "H", "count": 2, "distances_Å": {"Si–H": 1.488}, "bond_order": 0.97, "relaxed_force_constant_N_per_m": 277, "ligand's_intrinsic_charge_e": -0.09}, {"ligand": "SiH3", "count": 1, "distances_Å": {"Si–Si": 2.324}, "bond_order": 1.03, "relaxed_force_constant_N_per_m": 167, "ligand's_intrinsic_charge_e": 0.01}], "angles_degrees": {"H–Si–H": [110], "H–Si–Si": [114]}, "centre's_charge_e": {"intrinsic": 0.16}, "centre's_intrinsic_spin_population": 0.98, "dipole_moment_D": 0.06, "highest_filled_level_eV": -6.24, "orbital_gap_eV": 3.53, "zero_point_energy_kJ_per_mol": 103.1, "entropy_at_298_K_J_per_mol_K": 292, "strongest_harmonic_infrared_bands_[cm⁻¹,km/mol]": [[857, 365], [935, 83], [2192, 147], [2216, 78], [2227, 149]], "atoms_Å": "Si 0.000 0.000 0.000; H -0.734 -1.147 0.600; H -0.280 1.240 0.774; Si 2.256 -0.399 -0.390; H 3.022 -0.633 0.865; H 2.394 -1.597 -1.258; H 2.841 0.775 -1.088"}}, {"species": "SiH3", "name": "silyl radical", "formula": "H3Si", "smiles": "[SiH3]", "spin": "doublet", "⟨S²⟩_in_ωB97M-V": 0.751}], "run_times": ["search over shapes, conformers and spins, with the learned potential OrbMol-v2, 3 runs (4 to 11 atoms): 11 to 22 s each on 4 vCPUs (AMD EPYC).", "PBE0-D3(BJ) relaxations and vibrations, in the DFT code, 3 runs (4 to 11 atoms): 9 to 46 s each on 4 vCPUs (AMD EPYC).", "single points in four functionals, with PBE0's charges and bond orders, in the DFT code, 3 runs (4 to 11 atoms): 11 to 46 s each on 4 vCPUs (AMD EPYC).", "CCSD(T) in a triple-zeta basis, and MP2 in a quadruple-zeta one, in the DFT code, 2 runs (7 to 11 atoms): 10 to 22 s each on 8 vCPUs (AMD EPYC).", "CCSD(T) in a triple-zeta basis, and MP2 in a quadruple-zeta one, in the DFT code (4 atoms): 4 s on 4 vCPUs (AMD EPYC).", "PBE0-D3(BJ) single points of the two unrelaxed fragments, in the DFT code (7 atoms): 6 s on 4 vCPUs (AMD EPYC)."]}